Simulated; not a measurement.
{"formula": "CrRhPt2", "space_group": "I-4m2", "property": "orbital make-up of the electronic states", "method": {"name": "r²SCAN, with Löwdin's projections of the states", "program": "our DFT code", "known_error": "In our tests on 61 crystals, our DFT code and VASP agreed within 0.05 eV on a centre and 1 point on a share nine times in ten, but another choice of orbitals often changes a share by 10 to 60% of itself, and typically moves a centre by 0.1 eV, or by 0.3 for an early metal's d and 0.7 for a metal's p."}, "notes": ["Our DFT code projects the states on free atoms' orbitals, made orthogonal by Löwdin's method, and our own script averages over energy, so counts and shares are approximate.", "A shell's centre is the mean energy of the middle 80% of its filled states, over all its element's atoms, and its marks are the means around their 10% and 90% points. Its count includes its share of the bonds, so a formally empty shell has one too.", "Energies are from the Fermi level, and states are counted down to −12 eV, or −17 for Cr 3d. A shell may have gaps between its marks, so its centre is a mean and needn't be a level. Weight in a distant band can pull a mark far out, and the centre too.", "Densities of states are of both spins, and are converged to about 5%, except beside narrow peaks and in dips. Those at the Fermi level are averaged over about 0.1 eV, so beside a steep edge they take in its tail.", "The rest of the states lies in shells that aren't named, such as most elements' outer s, or in no orbital, as between the atoms. Most metals' empty p shells aren't projected on, so their neighbours' counts and shares take in part of that weight.", "These states are calculated without spin–orbit coupling, which would split Pt 5d.", "The remaining notes are on the crystal's structure and ground state.", "r²SCAN puts the magnetic metals Cr, Fe and Co too low in energy beside many of their compounds, so one that has been made can seem unstable, most of all where that element is among its competing phases.", "r²SCAN can give a metal moments that are too large, or that the real one lacks, and can choose the wrong order."], "values": {"filled_shells": {"Cr 3d": {"electrons_per_atom": 4.9, "centre_eV": -2.08, "lower_mark_eV": -5.2, "upper_mark_eV": -0.5}, "Rh 4d": {"electrons_per_atom": 8.2, "centre_eV": -2.71, "lower_mark_eV": -5.6, "upper_mark_eV": -0.6}, "Pt 5d": {"electrons_per_atom": 8.9, "centre_eV": -3.77, "lower_mark_eV": -5.9, "upper_mark_eV": -1.0}}, "states_at_the_fermi_level_per_eV_per_atom": 1.06, "mean_states_per_eV_per_atom_in_ranges_from_the_fermi_level": {"−1.5 to 0 eV": 1.23, "−0.3 to 0 eV": 1.17, "0 to 0.3 eV": 0.94, "0 to 1.5 eV": 0.64}, "shares_at_the_fermi_level_percent": {"Pt 5d": 39, "Rh 4d": 31, "Cr 3d": 21, "the rest": 9}, "states_at_the_fermi_level_per_eV_per_atom_of_its_element": {"Cr 3d": 0.89, "Rh 4d": 1.3, "Pt 5d": 0.84}}, "structure": {"cell": {"a": 3.844, "c": 7.798}, "sites": [["Cr", "2a", 0, 0, 0], ["Rh", "2c", 0, 0.5, 0.25], ["Pt", "2b", 0, 0, 0.5], ["Pt", "2d", 0, 0.5, 0.75]], "relaxed_in": "r²SCAN", "starting_structure": "a calculated one from the Alexandria database"}, "ground_state": {"method": "r²SCAN", "program": "our DFT code", "energy_above_hull_meV_per_atom": 53, "magnetic_order": "antiferromagnetic"}, "notes_on_the_results": {"notes": ["Within 1.5 eV of the Fermi level the density of states, per eV and atom and averaged over about 0.1 eV, is highest (1.48) at −1.30 eV. Within 1.5 eV of the Fermi level it is lowest (0.20) at the upper end of that range.", "The remaining notes are on the crystal's structure and ground state.", "Another structure of this formula, one from OQMD in space group P4/mmm, lies 31 meV per atom below the crystal."]}, "run_times": {"this_property": ["Our DFT code, r²SCAN single point with density of states (8 atoms, 405 k-points, 2,601-point k-mesh for the density of states, spin-polarised): 30 s on 16 vCPUs (Intel Xeon)."]}}